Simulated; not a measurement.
{"formula": "Nd3Ni13B2", "space_group": "P6/mmm", "property": "the elastic constants, and the bulk, shear and Young's moduli, in a hybrid", "method": {"name": "small strains in a hybrid, starting from the crystal as relaxed in r²SCANh", "program": "dft", "run_in": "r²SCANh", "by_quantity": ["elastic constant C₁₁, elastic constant C₁₂, elastic constant C₁₃, elastic constant C₃₃, elastic constant C₄₄, elastic constant C₆₆, isotropic Poisson's ratio, isotropic shear modulus, isotropic Young's modulus: r²SCANh; perhaps far from converged in the k-mesh"], "in_general": "The crystal is strained slightly along each independent direction, in the hybrid that relaxed it and its own magnetic order. Each cell's atoms are relaxed on a coarse k-mesh, and r²SCAN's change of stress on a fine one corrects for that, except in a magnetic or correlated insulator, or where a strain nearly closes r²SCAN's gap. The moduli are Hill's means at 0 K. The DFT code relaxes the crystal and each strained cell's atoms, and gives the stresses. Our own scripts combine them and fit the constants.", "caveats": ["A hybrid's shear constants of a metal may be far from converged on this k-mesh, and any instability may be the mesh's. In one test in PBE0, C₁₁ − C₁₂ ran from −29 to +86 GPa over five meshes.", "Those differ slightly, which adds to the error of any difference between the runs, and can by itself fail a check.", "Our PAW files hold the 4f electrons of Nd in the core, as those of a trivalent ion, so its 4f moments and levels are left out unless a method treats that shell by name."]}, "caution": "Some of these results are doubtful; see the notes after them.", "values": {"bulk_modulus_in_GPa": 146, "shear_modulus_in_GPa": 72, "Young's_modulus_in_GPa": 185}, "structure": {"cell": {"a": 5.018, "c": 10.78}, "sites": [["Nd", "1a", 0, 0, 0], ["Nd", "2e", 0, 0, 0.3258], ["Ni", "3g", 0.5, 0, 0.5], ["Ni", "4h", "1/3", "2/3", 0.32], ["Ni", "6i", 0.5, 0, 0.1313], ["B", "2c", "1/3", "2/3", 0]], "relaxed_in": "r²SCANh", "starting_structure": "a measured one from the Crystallography Open Database"}, "notes_on_the_results": {"notes": ["The DFT code strained the relaxed crystal in r²SCANh. Its largest moment is 0.68 μB. Its stresses are corrected for a coarse k-mesh by runs of r²SCAN. r²SCAN has next to no gap there, so that correction is rough. With unscreened exchange a metal's shear constants may be further off. In our tests of HSE06 on six metals, a third fewer k-points along each axis of the coarse mesh moved the bulk modulus by up to 1% and the shear modulus by up to 17%. None of the six had moments, and a magnet's moduli may move more. HSE06 is poor for d metals. In a magnetic alloy or element, r²SCANh has several states of the d orbitals, and one of lower symmetry may lie below this one. In our tests in HSE06 one did in four of eight such metals, by 0.04 to 0.21 eV per atom.", "Elastic constants in GPa (atoms relaxed under strains of about 2%, x along a and y in the plane of a and b): C₁₁ = 238, C₁₂ = 85.9, C₁₃ = 95.5, C₃₃ = 296, C₄₄ = 61.4.", "A polycrystal, by Hill's mean: bulk modulus 146 GPa, shear modulus 71.9 GPa, Young's modulus 185 GPa, Poisson's ratio 0.29.", "Held at r²SCANh's lattice and not its own, and with its atoms relaxed, r²SCAN gives a bulk modulus of 157 GPa and a shear modulus of 73.8 GPa."], "on_the_method": {"caveats": ["The DFT code strained the relaxed crystal in r²SCANh. Its largest moment is 0.68 μB. Its stresses are corrected for a coarse k-mesh by runs of r²SCAN.", "r²SCAN has next to no gap there, so that correction is rough. With unscreened exchange a metal's shear constants may be further off. In our tests of HSE06 on six metals, a third fewer k-points along each axis of the coarse mesh moved the bulk modulus by up to 1% and the shear modulus by up to 17%.", "None of the six had moments, and a magnet's moduli may move more. HSE06 is poor for d metals. In a magnetic alloy or element, r²SCANh has several states of the d orbitals, and one of lower symmetry may lie below this one. In our tests in HSE06 one did in four of eight such metals, by 0.04 to 0.21 eV per atom."]}}, "run_times": {"this_calculation": ["r²SCAN relaxation in a fixed cell for the elastic constants, 10 runs (36 atoms, 243 k-points, spin-polarised): from 3.4 min (5 steps) to 26 min (8 steps) on 16 vCPUs, summing to 1.8 h.", "r²SCANh relaxation in a fixed cell for the elastic constants, 5 runs (36 atoms, 16 k-points, spin-polarised): from 15 min (5 steps) to 82 min (6 steps) on 32 vCPUs, summing to 3.3 h.", "r²SCAN single point for the elastic constants, 6 runs (36 atoms, 16 k-points, spin-polarised): 21 to 22 s each on 4 vCPUs (AMD EPYC), summing to 2.1 min.", "r²SCAN single point for the elastic constants, 4 runs (36 atoms, 16 k-points, spin-polarised): 18 to 53 s each on 16 vCPUs, summing to 2.3 min.", "r²SCAN single point for the elastic constants, 10 runs (36 atoms, 243 k-points, spin-polarised): 59 s to 5.0 min each on 16 vCPUs, summing to 26 min.", "Together these used 141 vCPU-hours."]}}